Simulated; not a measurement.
{"title": "A matched pair for the selective deposition of HfO₂: HfCl₄, with iPrOH as the inhibitor, on W(110) and on Si₃N₄", "precursor": "HfCl₄ [hafnium tetrachloride]", "inhibitor": "iPrOH [isopropanol]", "co-reactant": "H₂O [water]", "series": ["Selective deposition: each precursor, after iPrOH [isopropanol], on two surfaces. The first is bare W(110), and the second is amorphous Si₃N₄ with 4.3 NH₂ and 4.3 NH per nm²", "Selective deposition: HfCl₄ [hafnium tetrachloride], after each inhibitor, on two surfaces. The first is bare W(110), and the second is amorphous Si₃N₄ with 4.3 NH₂ and 4.3 NH per nm²"], "method": "Plane-wave PAW DFT, on periodic slabs. Learned potentials quenched any glass and proposed the poses and paths, and r²SCAN+rVV10 refined the lowest, so it gives the structures, bond lengths and charges. The other functionals' energies are single points on those structures, with hybrids only where the slab has a gap. A lower pose or path may exist, and only a few sorts of first reaction were searched. On a layer those were up to three sorts at what is left of the surface, and one attack on the inhibitor.", "known_errors": "Such calculations failed our test of whether they predict a measured selectivity. A kinetic rule, which we fixed beforehand, turned their energies into a call of growth on one surface, on the other, or with no selectivity. It was right for 22 of 50 published cases (44%), where always saying “no selectivity” is right for 25. Of the 25 selective cases it got 6 and had 3 backwards, and it called 9 of the other 25 selective. Where all the functionals agreed it was right for 19 of 38. On 24 further cases it got 11, as does that same guess. This tests the slabs, the energies and that rule together, and says nothing of any one energy's accuracy. The simpler comparisons of rates that are given here weren't tested themselves, and neither they nor the methods' agreement should be read as a forecast of whether or where a film grows. Each surface is one small, ideal patch, which is taken to stay as it is. A rate is that of the most reactive site that was found, however scarce, so a face with few such sites can seem as reactive as one with many. Steps, grain boundaries, dirt, later reactions, the precursor's decomposition in the gas and the growth of nuclei are left out, so a ratio of first steps' rates isn't a film's selectivity. This method's transition states missed our check against measurements: r²SCAN+rVV10 put 18 of 19, mostly of small molecules on silicon and metals, lower against the gas than experiments do, and was off by 0.38 eV on average (76% of their mean size, or 3.7 decades in a rate at 250 °C), and rev-vdW-DF2 by 0.30 eV (59%). A second check judged r²SCAN+rVV10's mean errors by pass marks that we fixed beforehand. Its measurements are mostly of small molecules, and its desorptions mostly of weakly bound ones, near 200 K. The 55 free-energy barriers to desorption from metals were 22% off, mostly too high, which passes, but is no better than guessing one value for all (rev-vdW-DF2 was 30% off, mostly too low, and misses). Without Au and Ag r²SCAN+rVV10's error is 32%, which would miss. The 31 on bare oxides and graphite were 18% off, which passes (rev-vdW-DF2 was 29% off, and misses). The 20 prefactors of desorption were 1.5 decades off, mostly too high, which only just passes, but is no better than guessing one value for all. The 16 free-energy barriers to a first reaction on metals were 26% off, mostly too low, which misses (rev-vdW-DF2 was 26% off, mostly too low, and misses). The 14 free-energy barriers to a layer's decomposition on metals were 51% off, mostly too high, which misses, and is no better than guessing one value for all (rev-vdW-DF2 was 50% off, and misses). The worst was four times too high, in a perfect layer that left its fragments no free site, and 3 more layers gave no value. The 10 chances that a precursor reacts at a collision were 4.2 decades off, too high in 8, which misses, and is no better than guessing one value for all (rev-vdW-DF2 was 4.0 decades off, too high in 8, and misses). About half of those references are our estimates from the dose that saturates a face, whereas the calculation is for its best site. The 12 chances that H₂ or CH₄ reacts at a collision with a metal were 1.6 decades off, too high in 12, which passes (rev-vdW-DF2 was 1.0 decades off, too high in 10, and passes). The 43 full layers' densities were 27% off, which misses. On metals the outcome was right for 42 of 43 molecules that react on heating, and 18 of 27 that leave whole, which misses. Another 5 of its slowest cases hadn't ended. No rate was checked for a precursor of Mo, Ru or Hf, on a native oxide, or for any precursor on a layer. The Si₃N₄ slab isn't in its lowest form. The values here count from the slab as it was prepared, unless they say otherwise.", "definitions": "Energies are electronic ones, in eV, with no zero-point term. A binding energy, a top and a reaction energy count from the surface and the molecule apart, and are negative where they lie lower. A reaction's top is its highest saddle, or what stands in for one, and its products may lie higher still. Its barrier is that top above the whole molecule's bound state, as it's given. No barrier was searched between that state and the gas or a path's start, so the desorption barrier is taken as the binding's size. A reaction's values are those of the site where its path was followed, and its product may lie lower at another. A table of the fastest reaction's rates takes each method's own fastest at each temperature. But on a layer each reaction's way in from the gas was followed too, and gives the top where it's the harder step. A layer's loss counts from the intact layer, with any co-reactant apart. It's that of one of the better-held molecules, so a weaker one may go sooner, and the last ones later. A method that has no value for it is given r²SCAN+rVV10's in the fates. Those and the uptakes are a freshly dosed layer's, before any co-reactant. A star marks what is bound to the surface, and ·H a molecule or ligand that has taken up a hydrogen.", "rates": {"about": "Rates are by transition-state theory, from each named method's energies on r²SCAN+rVV10's structures, with a value for each temperature. The spread is the range of the methods' logarithms. rev-vdW-DF2 and optB88-vdW are close kin, so their agreement shows little. Gases are ideal, with their translation, rigid rotation, symmetry number and spin. Calculated vibrations are r²SCAN+rVV10's harmonic ones, of the whole molecule and of the surface's light atoms that it engages. A small imaginary one counts as real, and any under 50 cm⁻¹ is raised to that. Vibrations from the clean face are r²SCAN+rVV10's harmonic ones for the same sort of state without the inhibitor, so they leave out any entropy that crowding takes. Estimated vibrations come from a rule of ours, which turns a gas's rigid motions into soft vibrations and is fitted to calculated ones, so their prefactors are only typical ones. On 919 calculated states, most of them outside that fit, it misses the free energy's thermal part by 12% on average (about 13-fold in a rate at 280 °C), and by far more with bulky ligands, so it's shifted to match a like calculated state where there is one. Every site is taken to cover 0.2 nm², to match the calculated one, to ignore its neighbours and to trap each molecule that strikes it while it's empty. Desorption follows from that by detailed balance. “At once” marks a constant over kT/h, about 10¹³ s⁻¹, where this theory fails and no spread is given. A reaction's rate is how fast an unreacted site is converted for good, if that were its only reaction. A product can fall back until its by-product leaves, or until a further step uses it up, which is assumed to take a second. Only the time that a site spends unreacted is counted, so a rate can exceed that step's. A layer's group that leaves as a molecule counts as lost only once it's in the gas. An H atom that splits off an arriving molecule on a metal is assumed not to return. The rate includes the wait for a molecule, so it can't exceed the collisions, and methods that all reach that limit may still differ on the barrier. Tunnelling, other conformers and a weakly bound molecule's free gliding are left out, so the spread isn't the whole error. These are single steps on an ideal face, and not rates of growth.", "celsius": [150, 250, 350], "pressures_Pa": {"precursor": 10, "inhibitor": 100, "co-reactant": 100}}, "surfaces": {"W(110)": {"is": "bare W(110)", "work_function_eV": {"r²SCAN+rVV10": 4.99}}, "Si₃N₄": {"is": "amorphous Si₃N₄ with 4.3 NH₂ and 4.3 NH per nm²", "note": "This is one patch of 1.2 nm² of one glass, whose sites differ from each other and from other patches'. Its top has tetrahedra that share an edge, which may be unusually reactive.", "slab's_band_edges_from_the_vacuum_eV": {"r²SCAN+rVV10": {"highest_filled": -4.53, "lowest_empty": -0.76}, "HSE06-D3(BJ)": {"highest_filled": -5.15, "lowest_empty": -0.75}}}}, "precursor_on_the_clean_surfaces": {"W(110)": {"cell": "1.13 nm², 64 atoms before the gas, 3×3 k-points and 510 eV", "whole_molecule": {"held_by": "4 bonds between its Hf and the face's W and 3 bonds between its Cl and the face's W", "shortest_distances_Å": {"its Hf to the face's W": 2.76, "its Cl to the face's W": 2.51}, "its_most_stretched_bond": "Hf–Cl, by 10%", "bader_charge_of_the_bound_molecule_e": -0.65, "binding_energy_eV": {"r²SCAN+rVV10": -3.09, "rev-vdW-DF2": -2.74, "optB88-vdW": -2.7, "spread": "0.39 eV (13%)"}, "vibrations": "calculated", "desorption": {"log10_prefactor_per_second_at_250_C": 17.4, "log10_rate_constant_per_second": {"r²SCAN+rVV10": [-18.1, -11.3, -6.7], "rev-vdW-DF2": [-14.0, -8.0, -3.9], "optB88-vdW": [-13.5, -7.6, -3.6], "spread": [4.6, 3.7, 3.1]}}}, "fastest_reaction_by_r²SCAN+rVV10_at_250_C": {"equation": "HfCl₄ → HfCl₃* + Cl*", "doubts": ["Some of these results are doubtful; see the notes after them."], "sort": "scission of its Hf–Cl bond", "lengths_at_its_top_Å": {"Hf–Cl, parting": 3.27}, "bader_charge_of_the_gas's_atoms_at_its_end_e": -1.16, "reaction_energy_eV": {"rev-vdW-DF2": -2.66, "optB88-vdW": -2.48}, "vibrations": "calculated", "log10_prefactor_per_second_at_250_C": 12.2, "notes_on_the_results": {"doubts": ["By r²SCAN+rVV10 at 250 °C its product mostly falls back, so its rate rests on the assumed further step, and would be higher if that is quicker, as when its parts move apart on the metal or one of them desorbs."]}}}, "Si₃N₄": {"cell": "1.16 nm², 105 atoms before the gas, 1×1 k-points and 510 eV", "whole_molecule": {"held_by": "2 bonds between its Hf and the face's N and 1 hydrogen bond between its Cl and the face's H", "shortest_distances_Å": {"its Hf to the face's N": 2.32, "its Cl to the face's H": 2.37}, "its_most_stretched_bond": "Hf–Cl, by 7%", "bader_charge_of_the_bound_molecule_e": -0.2, "binding_energy_eV": {"r²SCAN+rVV10": -2.08, "rev-vdW-DF2": -1.84, "optB88-vdW": -2.03, "HSE06-D3(BJ)": -2.35, "ωB97M-V": -2.29, "spread": "0.51 eV (25%)"}, "vibrations": "calculated", "desorption": {"log10_prefactor_per_second_at_250_C": 17.7, "log10_rate_constant_per_second": {"r²SCAN+rVV10": [-5.6, -1.1, 1.9], "rev-vdW-DF2": [-2.8, 1.1, 3.8], "optB88-vdW": [-5.0, -0.7, 2.3], "HSE06-D3(BJ)": [-8.9, -3.8, -0.3], "ωB97M-V": [-8.2, -3.2, 0.1], "spread": [6.1, 4.9, 4.1]}}}, "fastest_reaction_by_r²SCAN+rVV10_at_250_C": {"equation": "N–H* + HfCl₄ → N–HfCl₃* + HCl", "sort": "exchange of its Cl with the face's N–H", "lengths_at_its_top_Å": {"N–H, parting": 1.52, "Hf–Cl, parting": 4.18, "Hf–N, forming": 2.13}, "reaction_energy_with_the_by_product_in_the_gas_eV": {"r²SCAN+rVV10": -0.81, "rev-vdW-DF2": -0.64, "optB88-vdW": -0.76, "HSE06-D3(BJ)": -1.02, "ωB97M-V": -0.99, "spread": "0.38 eV (47%)"}, "desorption_barrier_of_the_by_product_eV": {"r²SCAN+rVV10": 0.48, "rev-vdW-DF2": 0.44, "optB88-vdW": 0.48, "HSE06-D3(BJ)": 0.49, "ωB97M-V": 0.37, "spread": "0.12 eV (25%)"}, "vibrations": "calculated", "log10_prefactor_per_second_at_250_C": 12.0}}}, "inhibitor_on_the_clean_surfaces": {"W(110)": {"cell": "1.13 nm², 64 atoms before the gas, 3×3 k-points and 540 eV", "whole_molecule": {"held_by": "1 bond between its O and the face's W", "shortest_distances_Å": {"its O to the face's W": 2.17}, "bader_charge_of_the_bound_molecule_e": 0.0, "binding_energy_eV": {"r²SCAN+rVV10": -1.22, "rev-vdW-DF2": -1.04, "optB88-vdW": -1.09, "spread": "0.18 eV (15%)"}, "vibrations": "calculated", "desorption": {"log10_prefactor_per_second_at_250_C": 16.3, "log10_rate_constant_per_second": {"r²SCAN+rVV10": [3.0, 5.5, 7.2], "rev-vdW-DF2": [5.1, 7.3, 8.7], "optB88-vdW": [4.5, 6.8, 8.3], "spread": [2.1, 1.8, 1.5]}}}, "fastest_reaction_by_r²SCAN+rVV10_at_250_C": {"equation": "iPrOH → OiPr* + H*, by O–H scission", "doubts": ["Some of these results are doubtful; see the notes after them."], "sort": "scission of its O–H bond", "lengths_at_its_top_Å": {"O–H, parting": 1.18}, "bader_charge_of_the_gas's_atoms_at_its_end_e": -1.17, "vibrations": "calculated", "log10_prefactor_per_second_at_250_C": 12.4, "notes_on_the_results": {"doubts": ["Its reaction energy is that of a lower form of the product, to which no way was calculated."]}}, "other_reactions": [{"equation": "iPrOH → C₃H₇O* + H*, by C–H scission", "notes_on_the_results": {"doubts": ["A path with a saddle 0.79 eV lower was passed over, for its poorer product or its other stages."]}}]}, "Si₃N₄": {"cell": "1.16 nm², 105 atoms before the gas, 1×1 k-points and 540 eV", "whole_molecule": {"held_by": "1 hydrogen bond between its H and the face's N and 2 hydrogen bonds between its O and the face's H", "shortest_distances_Å": {"its H to the face's N": 1.92, "its O to the face's H": 1.97}, "bader_charge_of_the_bound_molecule_e": -0.03, "binding_energy_eV": {"r²SCAN+rVV10": -0.91, "rev-vdW-DF2": -0.84, "optB88-vdW": -0.95, "HSE06-D3(BJ)": -0.92, "ωB97M-V": -0.89, "spread": "0.11 eV (12%)"}, "vibrations": "calculated", "desorption": {"log10_prefactor_per_second_at_250_C": 16.9, "log10_rate_constant_per_second": {"r²SCAN+rVV10": [7.3, 9.1, 10.3], "rev-vdW-DF2": [8.0, 9.7, 10.9], "optB88-vdW": [6.8, 8.7, 10.0], "HSE06-D3(BJ)": [7.2, 9.0, 10.3], "ωB97M-V": [7.5, 9.3, 10.5], "spread": [1.2, 1.0, 0.9]}}}, "fastest_reaction_by_r²SCAN+rVV10_at_250_C": {"equation": "iPrOH → OiPr* + H*, by O–H scission, opening one of the face's Si–N bonds", "sort": "scission of its O–H bond", "lengths_at_its_top_Å": {"O–H, parting": 1.78, "N–Si, parting": 1.91, "H–N, forming": 1.03, "O–Si, forming": 2.4}, "bader_charge_of_the_gas's_atoms_at_its_end_e": -0.5, "vibrations": "calculated", "log10_prefactor_per_second_at_250_C": 11.7}, "other_reactions": [{"equation": "NH₂* + iPrOH → OiPr* + NH₃", "r²SCAN+rVV10": {"reaction_energy_with_the_by_product_in_the_gas_eV": -0.72}}]}}, "inhibitor_layers": {"W(110)": {"form": "a layer of C₃H₇O from iPrOH, held by O–W bonds (iPrOH → C₃H₇O* + ½ H₂)", "molecules_in_the_cell": 6, "molecules_per_nm2": 4.0, "height_Å": 4.6, "bonds_to_the_face": {"O–W": {"for_each_molecule": 2.7, "mean_Å": 2.2}}, "share_of_the_face_hidden_from_above": 0.89, "widest_opening_from_above_Å": 1.3, "widest_opening_with_one_missing_Å": 2.4, "energy_of_adding_the_first_eV": {"r²SCAN+rVV10": -1.94, "rev-vdW-DF2": -1.75, "optB88-vdW": -1.84, "spread": "0.19 eV (10%)"}, "loss_by_heat": {"equation": "C₃H₇O* → C₃H₇* + O*", "doubts": ["Some of these results are doubtful; see the notes after them."], "reaction_energy_eV": {"r²SCAN+rVV10": -0.84, "rev-vdW-DF2": -0.67, "optB88-vdW": -0.61, "spread": "0.23 eV (27%)"}, "vibrations": "estimated", "log10_rate_of_crossing_its_top_per_molecule_per_second": {"r²SCAN+rVV10": [6.0, 7.4, 8.4], "rev-vdW-DF2": [5.3, 6.9, 7.9], "optB88-vdW": [5.4, 6.9, 8.0], "spread": [0.7, 0.5, 0.5]}, "notes_on_the_results": {"doubts": ["Its top has no imaginary vibration among the atoms that were moved, so it's very flat, or needs more of the face to move.", "Its saddle is DFT's version of a proposed path's top, and wasn't joined to the reactants and the product, so a higher one may lie on the way.", "In C₃H₇O* → C₃H₇* + O* nothing was followed to the gas. Its products were reached by no joined path, and may still lie far above their lowest places. So the molecule may decompose nearly as fast as it crosses that top.", "The layer is crowded, in that its weakest molecule gains 0.8 eV less than a lone one in r²SCAN+rVV10. Any one molecule's loss can relieve that, so a fast loss may only thin the layer."]}}, "loss_by_H₂O": {"equation": "C₃H₇O* + H₂O → iPrOH + OH*", "doubts": ["Some of these results are doubtful; see the notes after them."], "note": "In r²SCAN+rVV10 its top is crossed far faster than this, and the rate is set by the escape of what leaves.", "reaction_energy_with_the_by_product_adsorbed_eV": {"r²SCAN+rVV10": -0.37, "rev-vdW-DF2": -0.31, "optB88-vdW": -0.37, "spread": "0.06 eV (16%)"}, "reaction_energy_with_the_by_product_in_the_gas_eV": {"r²SCAN+rVV10": 0.71, "rev-vdW-DF2": 0.62}, "the_same_with_the_product_settled_to_a_lower_form_which_the_rates_do_not_use_eV": {"r²SCAN+rVV10": 0.38, "rev-vdW-DF2": 0.35, "optB88-vdW": 0.47, "spread": "0.12 eV (32%)"}, "vibrations": "calculated", "notes_on_the_results": {"doubts": ["This is of H₂O's binding. The face has rearranged under the bound molecule, in that 1 of its W–O bonds parted. The binding includes that, and no barrier to it was searched for.", "The layer is crowded, in that its weakest molecule gains 0.8 eV less than a lone one in r²SCAN+rVV10. Any one molecule's loss can relieve that, so a fast loss may only thin the layer."]}}}, "Si₃N₄": {"form": "a layer of C₃H₇O and H from iPrOH, held by O–Si bonds, in which each molecule has opened one of the face's own bonds (iPrOH → C₃H₇O* + H*)", "doubts": ["Some of these results are doubtful; see the notes after them."], "molecules_in_the_cell": 2, "molecules_per_nm2": 1.7, "height_Å": 3.8, "bonds_to_the_face": {"O–Si": {"for_each_molecule": 1.0, "mean_Å": 1.65}}, "share_of_the_face_hidden_from_above": 0.41, "widest_opening_from_above_Å": 6.1, "widest_opening_with_one_missing_Å": 8.3, "face's_protons_left_in_the_cell": {"N–H": 17}, "energy_of_adding_the_first_eV": {"r²SCAN+rVV10": -1.88, "rev-vdW-DF2": -1.7, "optB88-vdW": -1.87, "HSE06-D3(BJ)": -1.83, "ωB97M-V": -1.88, "spread": "0.18 eV (10%)"}, "notes_on_the_results": {"doubts": ["By r²SCAN+rVV10 this form wouldn't be taken up in 100 s at 100 Pa and then stay for a second, between 100 and 300 °C, so the layer may not form.", "The layer that we call full hides 41% of the face, not counting the face's own groups, and has an opening 6.1 Å wide. One more molecule can be added, and only our criterion on its energy stops the layer there.", "Its first molecule's energy is -1.88 eV in r²SCAN+rVV10, where the separate calculation of its reactions on the clean face gave -1.16, at another site or in another pose or cell."]}}}, "precursor_on_a_full_layer": {"W(110)": {"note": "These take the layer as given, though r²SCAN+rVV10 doesn't show it to stay at 150 or 250 or 350 °C.", "cell": "1.48 nm², with 150 atoms in the slab and its layer, 2×2 k-points and a cutoff of 540 eV", "doubts": ["Some of these results are doubtful; see the notes after them."], "whole_molecule": {"held_by": "no bond or hydrogen bond, going by distances", "height_of_its_Hf_above_the_undisturbed_layer's_highest_heavy_atom_Å": 3.4, "bader_charge_of_the_bound_molecule_e": -0.05, "binding_energy_eV": {"r²SCAN+rVV10": -0.38, "rev-vdW-DF2": -0.33, "optB88-vdW": -0.49, "spread": "0.16 eV (42%)"}, "vibrations": "estimated", "desorption": {"log10_rate_constant_per_second": {"r²SCAN+rVV10": ["at once", "at once", "at once"], "rev-vdW-DF2": ["at once", "at once", "at once"], "optB88-vdW": [12.0, 12.9, "at once"]}}}, "other_reactions": [{"equation": "[C₃H₇O]* + HfCl₄ → Cl* + [C₃H₇O]HfCl₃, where the inhibitor's group is in square brackets", "doubts": ["Some of these results are doubtful; see the notes after them."], "r²SCAN+rVV10": {"reaction_energy_with_the_by_product_in_the_gas_eV": -0.43}, "notes_on_the_results": {"doubts": ["Its saddle wasn't followed down to the reactants and the products.", "The surface without what leaves was built afresh from the undisturbed layer, which gave a lower form than the search's own. No path to that form was searched."]}}], "notes_on_the_results": {"doubts": ["The whole precursor also has a lower state between the inhibitors. In r²SCAN+rVV10 it lies at -0.80 eV from the gas, and a held structure on that way in at +0.33. The rates don't wait in it, and so may be too high where it's cool."]}}, "Si₃N₄": "It wasn't calculated, since this layer isn't shown to stay at any of these temperatures, by any of the methods."}, "precursor_on_a_layer_with_one_molecule_missing": {"W(110)": {"note": "These take the layer as given, though r²SCAN+rVV10 doesn't show it to stay at 150 or 250 or 350 °C.", "cell": "1.48 nm², with 139 atoms in the slab and its layer, 2×2 k-points and a cutoff of 540 eV", "not_searched": ["No further reaction was searched, since in the learned potential the precursor reacts freely with the face itself."], "whole_molecule": {"held_by": "no bond or hydrogen bond, going by distances", "height_of_its_Hf_above_the_undisturbed_layer's_highest_heavy_atom_Å": 3.0, "bader_charge_of_the_bound_molecule_e": -0.02, "binding_energy_eV": {"r²SCAN+rVV10": -0.37, "rev-vdW-DF2": -0.31, "optB88-vdW": -0.47, "spread": "0.16 eV (43%)"}, "vibrations": "estimated", "desorption": {"log10_rate_constant_per_second": {"r²SCAN+rVV10": ["at once", "at once", "at once"], "rev-vdW-DF2": ["at once", "at once", "at once"], "optB88-vdW": [12.3, "at once", "at once"]}}}, "fastest_reaction_by_r²SCAN+rVV10_at_250_C": {"equation": "HfCl₄ → HfCl₃* + Cl*", "doubts": ["Some of these results are doubtful; see the notes after them."], "sort": "scission of its Hf–Cl bond", "lengths_at_its_top_Å": {"Hf–Cl, parting": 2.89}, "reaction_energy_eV": {"r²SCAN+rVV10": -2.61, "rev-vdW-DF2": -2.26, "optB88-vdW": -2.28, "spread": "0.35 eV (13%)"}, "vibrations": "from the clean face and estimated", "notes_on_the_results": {"doubts": ["Its saddle wasn't followed down to the reactants and the products."]}}}, "Si₃N₄": "It wasn't calculated, since this layer isn't shown to stay at any of these temperatures, by any of the methods."}, "comparison": {"about": "These are calculated steps on ideal slabs, and no forecast of whether or where a film grows, even where the methods agree. A rule that we built on such steps called 22 of 50 published cases of selective deposition rightly (44%), where always saying “no selectivity” gets 25. What follows comes from the same states as the rates above. The precursor's uptake is how often an empty site gains it for at least a second. Where the bound molecule stays that long, every collision is assumed to count, less any that a calculated saddle before that state turns back. Otherwise it's the collisions times the chance of its likeliest reaction that leaves its central atom there. It has a range where a product can fall back or carry that atom off, or where the whole molecule, if it ignored its neighbours, would fill most sites but leaves within a second, as the further step that uses that state up takes a second or no time. Where r²SCAN+rVV10 has a by-product leave within that second, its calculated exit is the further step, and gives no range. By our own criterion the inhibitor stays where a lone molecule takes the layer's form within 100 s at 100 Pa, and then can't return to the gas within a second. A form that loses an H to a metal, or an acidic one to a bare metallic nitride's N or a metal's adsorbed O (whose hop to the metal is assumed), stays instead unless it's over 0.2 eV uphill in free energy, with that H adsorbed or gone as H₂ at 0.1 Pa, and always where we lack the H's energy. The layer is then taken to be complete, unless heat removes one of its molecules, or takes one over the top of a scission on a metal (other than a β hydrogen's), within a second, which may only thin it, and the precursor then has no rate. Nor has it where a form that wouldn't last crosses such a top, or loses one of two fragments other than H, sooner than it returns to the gas. Otherwise, where no form stays the surface is taken to be clean, though a few molecules may still break there, and where only another form does, whose layer wasn't calculated, the precursor has no rate. A layer is full by our own cut-off on what a further molecule gains, and a missing molecule's site is as it was before the inhibitor came. Further bonds, cross-links and reactions of a molecule's leftover ligands are left out, and only a few sorts of loss were searched. A form that has given off a by-product is assumed not to return, though on a hydroxylated oxide it might, by taking a neighbouring OH's proton.", "the_inhibitor's_fate": {"W(110)": {"r²SCAN+rVV10": ["thins or decomposes", "thins or decomposes", "thins or decomposes"], "rev-vdW-DF2": ["thins or decomposes", "thins or decomposes", "thins or decomposes"], "optB88-vdW": ["thins or decomposes", "thins or decomposes", "thins or decomposes"]}, "Si₃N₄": {"r²SCAN+rVV10": ["doesn't stay by the paths that were found", "doesn't stay by the paths that were found", "doesn't stay by the paths that were found"], "rev-vdW-DF2": ["doesn't stay by the paths that were found", "doesn't stay by the paths that were found", "doesn't stay by the paths that were found"], "optB88-vdW": ["doesn't stay by the paths that were found", "doesn't stay by the paths that were found", "doesn't stay by the paths that were found"], "HSE06-D3(BJ)": ["doesn't stay by the paths that were found", "doesn't stay by the paths that were found", "doesn't stay by the paths that were found"], "ωB97M-V": ["doesn't stay by the paths that were found", "doesn't stay by the paths that were found", "doesn't stay by the paths that were found"]}}, "log10_of_the_precursor's_uptake_on_W(110)_over_that_on_Si₃N₄": {"without the inhibitor": {"r²SCAN+rVV10": [0.0, 0.0, 0.0], "rev-vdW-DF2": [0.0, 0.0, 0.0], "optB88-vdW": [0.0, 0.0, 0.0], "spread": [0.0, 0.0, 0.0]}}, "at_250_C": {"without the inhibitor": "By r²SCAN+rVV10, on W(110) the precursor binds by 3.1 eV and stays, and is assumed to be taken up at every collision, which is an upper limit, as any barrier on its way in is left out. On Si₃N₄ the precursor binds by 2.1 eV and stays, and is assumed to be taken up at every collision, which is an upper limit, as any barrier on its way in is left out. Its calculated uptake is within tenfold on the two by all 3 methods. It's over 1 s⁻¹ on both by all 3 methods."}}}